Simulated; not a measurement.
{"formula": "RbPO3", "space_group": "P2_1/c", "property": "Seebeck coefficient against doping and temperature", "of": {"carriers": "holes"}, "method": {"name": "Boltzmann equation at a constant relaxation time, on r²SCAN's bands with spin–orbit coupling", "program": "The DFT code and BoltzTraP2 26.3.1", "known_error": "In our only tests with gaps over 1 eV in r²SCAN, on three oxides and TiCoSb, whose gaps reach 2.2 eV, it fell short of all 14 measured coefficients, typically by a third. Our checks add no k-points between the lines that a note describes, so a value can occasionally be off by several times what they show, above all where many bands cross near an edge, as in a supercell."}, "notes": ["Each mass is that of one parabolic band with as many holes and the same conductivity or Seebeck coefficient.", "The values without an axis are for grains of all orientations side by side. In so low a symmetry the axes are the conductivity's principal ones, which are found anew at each doping and temperature.", "While one sign of carrier conducts, the coefficient depends on how the relaxation time changes with energy, and not on its length. The second set of values has scattering in proportion to the density of states, which in doped crystals missed measurements by more, nearly always falling short, and sometimes had the wrong sign.", "Doping only moves the Fermi level in the static crystal's bands, which is crude at 10²¹ per cm³. Phonon drag and polarons are left out, and whether the crystal can be so doped or so heated isn't calculated.", "The remaining notes are on the crystal's structure and ground state.", "The gap in r²SCAN is typically 20 to 30% too narrow, by our tests."], "caution": "Some of these results are doubtful; see the notes after them.", "values": {"net_doping_per_cm3": [1e+18, 1e+19, 1e+20, 1e+21], "seebeck_coefficient_microvolt_per_K": {"300 K": [760, 561, 363, 166], "600 K": [812, 614, 416, 216], "900 K": [845, 647, 448, 249]}, "seebeck_coefficient_with_scattering_by_density_of_states_microvolt_per_K": {"300 K": [733, 534, 336, 139], "600 K": [792, 594, 395, 196], "900 K": [833, 634, 436, 238]}, "seebeck_coefficient_by_axis_microvolt_per_K": {"best conducting": {"300 K": [764, 565, 367, 172], "600 K": [817, 618, 420, 221], "900 K": [840, 642, 443, 243]}, "second": {"300 K": [755, 557, 358, 159], "600 K": [803, 604, 406, 206], "900 K": [846, 648, 449, 252]}, "third": {"300 K": [759, 561, 363, 175], "600 K": [835, 636, 438, 242], "900 K": [874, 675, 477, 279]}}, "conductivity_over_relaxation_time_1e18_per_ohm_m_s": {"300 K": [0.0022, 0.022, 0.22, 2.0], "600 K": [0.0013, 0.013, 0.13, 1.1], "900 K": [0.00084, 0.0084, 0.083, 0.78]}, "conductivity_over_relaxation_time_by_axis_1e18_per_ohm_m_s": {"best conducting": {"300 K": [0.0033, 0.033, 0.33, 3.0], "600 K": [0.002, 0.02, 0.19, 1.8], "900 K": [0.0013, 0.013, 0.13, 1.2]}, "second": {"300 K": [0.003, 0.03, 0.29, 2.6], "600 K": [0.0016, 0.016, 0.15, 1.4], "900 K": [0.001, 0.01, 0.1, 0.93]}, "third": {"300 K": [0.00045, 0.0044, 0.044, 0.38], "600 K": [0.00028, 0.0028, 0.028, 0.26], "900 K": [0.00021, 0.0021, 0.021, 0.2]}}, "fermi_level_below_the_valence_band_top_eV": {"300 K": [-0.18, -0.12, -0.06, 0.01], "600 K": [-0.41, -0.29, -0.17, -0.05], "900 K": [-0.66, -0.48, -0.3, -0.12]}, "conductivity_mass_in_electron_masses": {"300 K": [13, 13, 13, 14], "600 K": [22, 22, 22, 25], "900 K": [34, 34, 34, 36]}, "seebeck_mass_in_electron_masses": {"300 K": [7.9, 7.9, 7.8, 7.1], "600 K": [5.9, 5.9, 5.9, 5.5], "900 K": [5.1, 5.1, 5.1, 4.9]}, "highest_power_factor_over_relaxation_time_1e10_W_per_m_K2_s": {"300 K": 5.6, "600 K": 5.4, "900 K": 4.9}, "doping_at_that_power_factor_per_cm3": {"300 K": 8e+20, "600 K": 1e+21, "900 K": 1e+21}, "seebeck_coefficient_at_that_power_factor_microvolt_per_K": {"300 K": 186, "600 K": 216, "900 K": 249}, "gap_of_these_bands_eV": 6.06}, "structure": {"cell": {"a": 6.49, "b": 4.234, "c": 13.142, "beta": 113.26}, "sites": [["Rb", "4e", 0.186, 0.1393, 0.4084], ["P", "4e", 0.3607, 0.507, 0.679], ["O", "4e", 0.1516, 0.1432, 0.1767], ["O", "4e", 0.3647, 0.6596, 0.5779], ["O", "4e", 0.4349, 0.7447, 0.2811]], "relaxed_in": "r²SCAN", "starting_structure": "a measured one from the Crystallography Open Database"}, "ground_state": {"method": "r²SCAN", "program": "dft", "energy_above_hull_meV_per_atom": 0, "magnetic_order": "none"}, "notes_on_the_results": {"notes": ["The holes are so heavy that they may hop rather than move in bands, which the calculation assumes.", "The bands have a gap of 6.06 eV, against a gap of 6.06 eV without spin–orbit coupling.", "The sums count the calculated bands' states within 1.2 eV of the band edges, with BoltzTraP2's limit on the Fermi function's argument (fd._FD_XMAX) set to 60. For the second set, our script finds the mean squared velocity at each energy in bins of 0.005 meV, on up to eight randomly shifted k-meshes.", "BoltzTraP2 interpolated the bands from 722 k-points that symmetry leaves distinct, and misses further points near the edges by about 1 meV. The crystal's lattice planes lie up to 12.1 Å apart, so each k-point near a band edge was put on a line of 16 across the zone, at right angles to those planes. As a check, the sums were repeated with lines of half as many, and with a Fourier series that is smoother from one line to the next, each time with other random shifts. That changes the given tables of Seebeck coefficients and conductivities by 4% or less, with a coefficient's size taken as at least 86 μV/K and at most 500.", "The highest power factor is sought among the dopings of 10¹⁷ to 10²¹ per cm³ that give the coefficient the carriers' own sign, and leave the Fermi level within 0.5 eV of the gap. At 600 and 900 K it is still rising at one of those limits."]}, "run_times": {"this_property": ["r²SCAN+SOC single point with band energies, 3 runs (20 atoms, 36 k-points): from 30 s (bands at 47 k-points) to 59 s (bands at 73 k-points) on 16 vCPUs (Intel Xeon), summing to 2.1 min.", "r²SCAN+SOC single point with band energies, 3 runs (20 atoms, 36 k-points): from 51 s (bands at 196 k-points) to 3.1 min (bands at 197 k-points) on 16 vCPUs (Intel Xeon), summing to 5.3 min.", "BoltzTraP2, band interpolation and Boltzmann transport, 3 runs (20 atoms, 14 bands): from 15 s (368 irreducible k-points) to 31 s (722 irreducible k-points) on 4 vCPUs (AMD EPYC), summing to 65 s.", "Together these used 2.0 vCPU-hours."]}}